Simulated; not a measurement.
{"material": "amorphous SiO₂/largely crystalline HfO₂ with an oxide layer of 75% Ho and 25% U", "family": "dipole layers between amorphous silica and largely crystalline hafnia", "design": {"dopant": "U", "codopant": "Ho", "share": 75}, "added_cations_1e14_per_cm2": {"Ho": 5.44, "U": 1.81}, "method": "Learned potentials made this structure. NEP89 quenched the two films, and PET-MAD relaxed them, and then, with every mass set to 25 u, melted the middle of the stack at 5000 K, held it at 3200 K for 4.5 ps, cooled it to 1400 K in 9 ps and then to 100 K, and relaxed it. r²SCAN in our DFT code at 500 eV (PAW, Γ point, dipole correction) then relaxed it for up to 12 steps, towards 0.12 eV/Å. Atoms tagged 0 stayed where the potentials put them, and those tagged 2 moved as one body. The undoped stacks' and crystalline oxides' values were calculated beforehand in our DFT code, with the same PAW files. A threshold shift is the vacuum step of a blank, which is the same stack with a layer of HfO₂, less this stack's. The learned potential is poor for open 4f shells, so it melted Y in place of Ho, and only the DFT relaxation tells the two apart. There Ho is trivalent, with its 4f electrons held in the core, so their levels are left out of the gap.", "check_against_measurements": "This method missed its check: for six elements, differences between mean shifts were 0.32 V off, where 0.25 was allowed and predicting no change gives 0.44. That supports a large change's direction, and not its size. The other quantities are unchecked. No measured shift was compared for Ho. No measured shift was compared for U.", "limits": "There is no silicon channel, gate metal or fixed charge, and the layer was put at the interface by hand. The potentials have no explicit long-range electrostatics. PET-MAD's energies favour large dipoles more than r²SCAN's do, so it probably exaggerates differences between layers. The slab's free faces can set its gap. The melt's height is fixed by an assumed volume for each oxide, which the added thickness mostly repeats.", "note": "This is one small glass. Its step scatters from glass to glass by 0.6 to 1.2 V, depending on the layer, so only the mean of many is a prediction. A state's shares are as our DFT code divides it among the atoms, and another division would give other shares.", "caution": "Some of these results are doubtful; see the notes after them.", "zero_of_the_shifts": "The blank only adds HfO₂ to HfO₂, which should shift nothing, yet its vacuum step lies 0.26 ± 0.05 V from that of the stack with no layer, for an unknown cause. So the zero of these shifts is unsure by about that much, and those from the blank were mostly more negative than the measured ones. This layer's mean shift is negative from the blank and positive from the stack with no layer, so the calculation doesn't show which way it moves a threshold.", "threshold_shift_of_all_cells_V": {"mean": -0.225, "standard_error": 0.073, "cells": 126, "mean_from_the_stack_with_no_layer": 0.042}, "r2SCAN": {"vacuum_step_hafnia_less_silica_eV": -2.551, "slab_gap_eV": 0.628, "highest_filled_state_shares": {"O": 0.95, "Si": 0.03, "Hf": 0.0, "Ho": 0.02, "U": 0.0}, "lowest_empty_state_shares": {"O": 0.08, "Si": 0.0, "Hf": 0.0, "Ho": 0.0, "U": 0.92}, "threshold_shift_V": 1.261, "largest_force_left_eV_per_angstrom": 0.06, "dopants": {"Ho": {"effective_coordination_number": 5.03, "oxygen_bond_angstrom": 2.248, "share_of_its_oxygens_on_Si": 0.56, "share_of_its_oxygens_on_Hf": 0.3}, "U": {"effective_coordination_number": 3.67, "oxygen_bond_angstrom": 1.958, "share_of_its_oxygens_on_Si": 0.0, "share_of_its_oxygens_on_Hf": 0.38}}, "Si_O_Si_bridges": 42, "oxygens_on_one_Si": 12, "O_O_bonds": 0}, "structure_from_the_learned_potentials": {"cell_angstrom": [10.5, 10.5, 29.0], "elements": "O O O Si O Si Si Si Si O O O Si O O Si O O Si O Si O O Si O Si O Si O Si O O O O O Si O O Si O Si O O O O O O Si O O O O O O O Si O Si Si Si Si O Si O O O O O Si O O O O Hf O Hf Hf O O O O O O O O O Hf Hf O O O Hf O Hf O O O O Hf O Hf O O O Hf O Hf Hf O O O O Hf Hf Hf O Hf Hf O Hf O O O Hf Hf Hf O O O Hf O Hf O O O O O O O O Hf O O O O Ho O O O O O O O U Ho Ho Ho O O O O U Ho Ho O O O", "tags": "10100111100101111100001100001000111111010101001000010001111010110101010022122122122221112121112222212211211121221221111211112212122111212111122211111111111111111111111", "positions_angstrom": [[2.689, 5.406, 10.082], [8.64, 5.703, 7.364], [2.593, 9.936, 8.806], [5.654, 4.928, 6.554], [6.681, 10.021, 8.664], [6.05, 1.022, 8.971], [0.501, 4.753, 13.39], [3.232, 5.163, 11.568], [1.558, 4.769, 9.09], [6.353, 4.644, 8.001], [8.553, 8.902, 7.246], [2.685, 2.161, 11.308], [1.719, 0.686, 8.345], [7.777, 0.627, 12.428], [8.547, 8.328, 12.069], [0.228, 9.636, 15.309], [4.648, 1.471, 9.769], [0.15, 1.584, 11.898], [2.967, 1.622, 5.776], [2.766, 3.223, 5.465], [8.082, 9.222, 8.743], [2.188, 3.916, 7.834], [7.728, 7.769, 9.539], [1.109, 2.263, 10.848], [8.873, 7.211, 5.217], [7.969, 4.474, 8.211], [9.904, 9.843, 5.205], [2.728, 4.519, 6.418], [8.532, 4.423, 9.725], [0.227, 0.651, 5.746], [0.451, 7.987, 6.586], [4.494, 1.259, 5.282], [7.555, 3.374, 11.999], [9.141, 9.972, 9.652], [7.564, 5.905, 11.584], [2.503, 8.407, 9.284], [0.998, 1.285, 9.593], [6.036, 8.088, 11.592], [8.563, 2.838, 5.823], [3.878, 2.056, 16.634], [8.208, 5.837, 5.793], [7.118, 1.732, 10.006], [2.876, 1.287, 7.37], [5.475, 1.823, 12.135], [8.455, 3.114, 7.437], [5.592, 3.574, 5.689], [7.394, 5.909, 14.63], [9.53, 8.482, 6.032], [0.432, 0.506, 7.361], [6.58, 5.996, 5.746], [1.726, 0.815, 5.084], [1.231, 8.385, 10.289], [4.114, 5.325, 6.68], [0.811, 6.047, 8.372], [7.326, 1.817, 5.408], [7.502, 7.552, 11.125], [3.672, 9.008, 12.569], [4.268, 2.294, 11.134], [4.39, 7.986, 11.59], [1.43, 6.865, 7.12], [7.06, 1.783, 11.642], [1.761, 5.754, 5.969], [8.506, 4.56, 11.329], [0.819, 3.731, 10.104], [8.563, 4.352, 5.137], [4.169, 6.386, 12.063], [5.712, 1.647, 7.521], [3.904, 8.06, 10.058], [5.797, 2.002, 5.95], [10.018, 0.069, 16.566], [2.737, 7.598, 7.751], [9.898, 2.016, 5.442], [8.362, 3.095, 22.103], [9.836, 10.094, 23.488], [5.668, 8.378, 14.351], [9.838, 3.094, 23.488], [1.999, 8.344, 22.384], [7.143, 8.292, 20.263], [0.632, 4.842, 23.855], [3.112, 6.594, 22.1], [9.102, 4.699, 16.409], [5.833, 6.596, 21.906], [8.691, 1.345, 23.916], [3.44, 4.844, 23.914], [8.36, 6.597, 22.104], [3.317, 2.265, 13.909], [2.695, 4.862, 18.607], [3.081, 8.182, 18.358], [0.631, 8.345, 23.858], [9.221, 6.79, 17.959], [5.832, 10.094, 21.907], [6.283, 10.088, 19.642], [6.805, 4.822, 20.143], [0.177, 6.821, 19.63], [0.586, 3.093, 21.9], [5.88, 1.344, 23.863], [3.114, 3.094, 22.099], [8.692, 8.346, 23.916], [4.586, 3.093, 23.49], [2.02, 1.426, 20.263], [7.249, 1.346, 22.392], [3.439, 1.345, 23.913], [10.428, 8.182, 16.078], [2.277, 10.151, 18.344], [7.251, 4.845, 22.39], [4.803, 8.666, 19.32], [5.861, 6.781, 19.712], [0.767, 10.208, 19.845], [0.583, 10.093, 21.901], [9.629, 5.041, 19.828], [0.584, 6.595, 21.901], [8.692, 4.847, 23.915], [8.94, 8.977, 17.456], [7.247, 8.346, 22.393], [2.001, 4.843, 22.384], [9.994, 1.171, 19.842], [9.167, 6.497, 15.533], [3.067, 1.57, 18.465], [1.614, 4.781, 20.247], [4.583, 10.094, 23.491], [6.613, 6.285, 17.951], [9.213, 3.082, 18.336], [8.008, 1.897, 15.804], [8.265, 4.924, 18.287], [2.0, 1.345, 22.384], [9.836, 6.595, 23.487], [9.939, 8.778, 19.267], [5.881, 4.844, 23.86], [1.449, 2.982, 18.114], [4.584, 6.593, 23.49], [5.835, 3.094, 21.906], [5.872, 2.952, 19.752], [6.579, 3.323, 17.878], [4.008, 6.292, 19.067], [3.438, 8.344, 23.912], [3.88, 8.174, 16.576], [0.631, 1.345, 23.855], [7.036, 1.396, 20.319], [7.865, 8.145, 15.934], [7.326, 10.116, 17.968], [0.134, 3.058, 19.77], [3.111, 10.095, 22.1], [8.36, 10.095, 22.103], [5.879, 8.344, 23.865], [5.733, 0.36, 15.175], [10.268, 9.824, 11.407], [4.386, 3.959, 11.499], [4.417, 5.372, 14.568], [1.585, 6.632, 18.233], [5.642, 3.232, 14.972], [10.499, 6.103, 14.113], [1.761, 9.988, 15.104], [9.798, 9.715, 13.986], [3.285, 3.656, 15.031], [9.983, 2.621, 16.352], [3.838, 9.575, 14.622], [7.526, 9.435, 13.798], [3.959, 3.388, 19.254], [0.762, 3.628, 14.567], [1.774, 8.294, 20.252], [4.984, 1.059, 18.887], [6.153, 1.812, 16.389], [6.116, 4.793, 13.339], [5.747, 6.989, 15.873], [2.918, 4.753, 16.556], [2.035, 4.85, 12.68], [9.873, 4.547, 12.186]]}, "structure_after_r2SCAN": {"cell_angstrom": [10.5, 10.5, 29.0], "elements": "O O O Si O Si Si Si Si O O O Si O O Si O O Si O Si O O Si O Si O Si O Si O O O O O Si O O Si O Si O O O O O O Si O O O O O O O Si O Si Si Si Si O Si O O O O O Si O O O O Hf O Hf Hf O O O O O O O O O Hf Hf O O O Hf O Hf O O O O Hf O Hf O O O Hf O Hf Hf O O O O Hf Hf Hf O Hf Hf O Hf O O O Hf Hf Hf O O O Hf O Hf O O O O O O O O Hf O O O O Ho O O O O O O O U Ho Ho Ho O O O O U Ho Ho O O O", "tags": "10100111100101111100001100001000111111010101001000010001111010110101010022122122122221112121112222212211211121221221111211112212122111212111122211111111111111111111111", "positions_angstrom": [[2.76, 5.453, 9.974], [8.64, 5.703, 7.364], [2.601, 9.942, 8.793], [5.654, 4.928, 6.554], [6.681, 10.021, 8.664], [6.073, 1.024, 8.948], [0.647, 4.912, 13.245], [3.37, 5.221, 11.419], [1.577, 4.782, 9.065], [6.353, 4.644, 8.001], [8.553, 8.902, 7.246], [2.747, 2.204, 11.264], [1.719, 0.686, 8.345], [7.879, 0.747, 12.328], [8.657, 8.368, 11.99], [0.403, 9.857, 15.033], [4.672, 1.422, 9.758], [0.219, 1.652, 11.929], [2.967, 1.622, 5.776], [2.766, 3.223, 5.465], [8.082, 9.222, 8.743], [2.188, 3.916, 7.834], [7.785, 7.75, 9.475], [1.162, 2.284, 10.846], [8.873, 7.211, 5.217], [7.969, 4.474, 8.211], [9.904, 9.843, 5.205], [2.728, 4.519, 6.418], [8.616, 4.422, 9.686], [0.227, 0.651, 5.746], [0.451, 7.987, 6.586], [4.494, 1.259, 5.282], [7.62, 3.46, 11.948], [9.135, 9.984, 9.651], [7.668, 5.958, 11.497], [2.544, 8.412, 9.248], [1.017, 1.242, 9.636], [6.144, 8.153, 11.494], [8.563, 2.838, 5.823], [4.06, 2.334, 16.344], [8.208, 5.837, 5.793], [7.137, 1.816, 9.936], [2.876, 1.287, 7.37], [5.539, 1.867, 12.08], [8.455, 3.114, 7.437], [5.592, 3.574, 5.689], [7.527, 6.136, 14.394], [9.53, 8.482, 6.032], [0.432, 0.506, 7.361], [6.58, 5.996, 5.746], [1.726, 0.815, 5.084], [1.296, 8.372, 10.281], [4.114, 5.325, 6.68], [0.811, 6.047, 8.372], [7.326, 1.817, 5.408], [7.605, 7.594, 11.059], [3.745, 9.038, 12.425], [4.326, 2.313, 11.077], [4.507, 8.031, 11.465], [1.43, 6.865, 7.12], [7.114, 1.88, 11.567], [1.761, 5.754, 5.969], [8.607, 4.606, 11.267], [0.882, 3.745, 10.105], [8.563, 4.352, 5.137], [4.357, 6.41, 11.908], [5.712, 1.647, 7.521], [3.988, 8.085, 9.954], [5.797, 2.002, 5.95], [10.146, 0.319, 16.241], [2.737, 7.598, 7.751], [9.898, 2.016, 5.442], [8.534, 3.369, 21.744], [10.008, 10.368, 23.129], [5.818, 8.614, 14.127], [10.009, 3.368, 23.129], [2.17, 8.618, 22.026], [7.319, 8.568, 19.901], [0.803, 5.116, 23.496], [3.283, 6.868, 21.741], [9.246, 4.908, 16.096], [6.004, 6.87, 21.547], [8.862, 1.62, 23.557], [3.611, 5.118, 23.555], [8.532, 6.872, 21.745], [3.406, 2.403, 13.749], [2.86, 5.126, 18.26], [3.239, 8.435, 18.031], [0.803, 8.619, 23.499], [9.394, 7.013, 17.629], [6.003, 10.369, 21.548], [6.444, 10.359, 19.296], [6.973, 5.079, 19.797], [0.349, 7.057, 19.288], [0.757, 3.368, 21.541], [6.051, 1.618, 23.504], [3.285, 3.369, 21.74], [8.863, 8.621, 23.558], [4.757, 3.367, 23.131], [2.186, 1.682, 19.927], [7.42, 1.62, 22.033], [3.61, 1.619, 23.554], [10.591, 8.425, 15.834], [2.449, 10.412, 18.004], [7.422, 5.12, 22.031], [4.972, 8.93, 18.978], [6.024, 7.057, 19.365], [0.93, 10.46, 19.487], [0.754, 10.367, 21.542], [9.789, 5.287, 19.504], [0.755, 6.869, 21.542], [8.864, 5.121, 23.556], [9.09, 9.226, 17.152], [7.418, 8.62, 22.034], [2.172, 5.117, 22.026], [10.168, 1.424, 19.514], [9.314, 6.721, 15.271], [3.22, 1.83, 18.151], [1.768, 5.069, 19.893], [4.754, 10.368, 23.132], [6.793, 6.547, 17.631], [9.365, 3.313, 18.02], [8.125, 2.146, 15.469], [8.428, 5.157, 17.97], [2.171, 1.619, 22.025], [10.008, 6.869, 23.128], [10.104, 9.018, 18.947], [6.052, 5.118, 23.501], [1.609, 3.224, 17.786], [4.755, 6.867, 23.131], [6.006, 3.368, 21.547], [6.02, 3.223, 19.418], [6.738, 3.573, 17.536], [4.18, 6.552, 18.71], [3.61, 8.618, 23.553], [4.039, 8.416, 16.26], [0.802, 1.62, 23.496], [7.194, 1.67, 19.966], [8.008, 8.376, 15.669], [7.477, 10.411, 17.617], [0.298, 3.313, 19.425], [3.282, 10.369, 21.742], [8.531, 10.37, 21.745], [6.05, 8.618, 23.506], [5.857, 0.58, 14.952], [10.395, 9.881, 11.302], [4.48, 3.988, 11.383], [4.602, 5.591, 14.417], [1.748, 6.893, 17.89], [5.775, 3.406, 14.659], [10.702, 6.298, 13.92], [1.934, 10.228, 14.87], [9.991, 9.836, 13.705], [3.428, 3.872, 14.757], [10.106, 2.82, 16.044], [3.995, 9.778, 14.378], [7.705, 9.558, 13.605], [4.114, 3.658, 18.934], [0.911, 3.795, 14.416], [1.95, 8.56, 19.903], [5.143, 1.332, 18.553], [6.3, 2.037, 16.11], [6.236, 5.018, 13.126], [5.89, 7.208, 15.604], [3.003, 5.003, 16.237], [2.199, 4.961, 12.572], [9.971, 4.636, 12.12]]}, "notes_on_the_results": {"known_limit": "Where our DFT code holds a lanthanide's 4f shell in the core, it uses pslibrary's PAW files with an added f projector. That projector was set by agreement with VASP, so a repeat in VASP isn't wholly independent. "}, "run_times": ["melt and quench of 2 cells with the learned potential PET-MAD, 64 runs (167 atoms): 2,405 to 5,706 s each on 4 vCPUs (AMD EPYC, Intel Xeon).", "r²SCAN relaxation in our DFT code, 128 runs (167 atoms): 357 to 2,439 s each on 16 vCPUs (AMD EPYC, Intel Xeon).", "HSE06 single point in our DFT code, 4 runs (167 atoms): 671 to 1,507 s each on 16 vCPUs (AMD EPYC, Intel Xeon)."]}